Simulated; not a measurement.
{"formula": "NaAg2RhF8", "space_group": "P-1", "property": "magnetic ground state among collinear orders", "method": {"name": "r²SCAN", "program": "dft", "known_error": "On insulators without a U in our tests, it told rightly whether a magnet has a net moment or is an antiferromagnet in 124 of 135, missed measured ordered moments by 0.4 μB on average, and gave an order to 9 of 22 that really have none. Its competing phases and elements may have used any of our builds. Put on one zero, their energies agreed within 0.13 meV per atom in nine of ten, but about one magnetic run in fifty ended in another state."}, "notes": ["The moments are spins alone, and a site's is that within a sphere whose radius is about 0.4 of its atom's shortest bond. That holds only a third to three quarters of a 4d or 5d ion's spin.", "A label such as F4 counts that element's sites, in the structure's order."], "caution": "Some of these results are doubtful; see the notes after them.", "values": {"magnetic_order": "antiferromagnetic", "kind_of_order_is_decided_in_this_method": false, "net_moment_μB_per_formula_unit": 0.0, "site_moments_μB": {"Ag": [0.3, -0.3], "Rh": [0.5, -0.5], "F4": [0.13, -0.13], "F1": [0.06, -0.06], "F2": [0.05, -0.05]}, "list_of_orders": [{"order": "parallel spins", "energy_meV_per_magnetic_atom": 0}, {"order": "the ground state's order (spins opposed in half of the Ag–Ag pairs at 3.45 Å, half of the Ag–Rh pairs at 3.86 Å and half at 4.09 Å)", "energy_meV_per_magnetic_atom": 1.0}, {"order": "spins opposed in none of the Ag–Ag pairs at 3.45 Å, all of the Ag–Rh pairs at 3.86 Å and none at 4.09 Å", "energy_meV_per_magnetic_atom": 5.1}, {"order": "spins opposed in none of the Ag–Ag pairs at 3.45 Å, none of the Ag–Rh pairs at 3.86 Å and all at 4.09 Å", "energy_meV_per_magnetic_atom": 7.5}, {"order": "Ag opposed to Rh (spins opposed in none of the Ag–Ag pairs at 3.45 Å, all of the Ag–Rh pairs at 3.86 Å and all at 4.09 Å)", "energy_meV_per_magnetic_atom": 12.4}]}, "structure": {"cell": {"a": 5.002, "b": 5.094, "c": 6.908, "alpha": 89.85, "beta": 89.6, "gamma": 85.41}, "sites": [["Na", "1a", 0, 0, 0], ["Ag", "2i", 0.4989, 0.5003, 0.2504], ["Rh", "1b", 0, 0, 0.5], ["F", "2i", 0.1477, 0.1987, 0.2956], ["F", "2i", 0.148, 0.1994, 0.702], ["F", "2i", 0.3186, 0.745, 0.4999], ["F", "2i", 0.3448, 0.7159, 0.9993]], "relaxed_in": "r²SCAN", "starting_structure": "a calculated one from the Alexandria database"}, "ground_state": {"method": "r²SCAN", "program": "dft", "energy_above_hull_meV_per_atom": 32}, "notes_on_the_results": {"notes": ["By their coarse meshes of k-points, the list's energies can be several meV off.", "The crystal's structure is within 0.1 Å of space group P2/m.", "The crystal's relaxation began in space group Cmmm with 12 atoms in the primitive cell, and didn't keep that symmetry.", "The magnetic order is undecided, since the lowest states are too close to rank with confidence. One of them has a net moment of 2.0 μB per formula unit, and the values are for another. Spins are opposed in half of the Ag–Ag pairs at 3.45 Å and in none of the Ag–Rh pairs at 3.82 Å. The spins form alternating (1 0 −1) layers, 1.0 to 2.0 Å apart.", "This is the lowest state found from 16 collinear starts. The list's distances and energies, per Ag or Rh atom, are from rougher runs with fewer k-points, on the structure relaxed from parallel spins. With the two compared states relaxed and with the full k-points, this state lies 0.7 meV per Ag or Rh atom below parallel spins. The list leaves out further states, from +5.6 up.", "Without a U, the gap in r²SCAN of a compound with moments on an open d shell can be several times too narrow.", "The ground state leaves out spin–orbit coupling, which is strong on Rh, and can change or remove the moments, and with them the order and any gap."]}}